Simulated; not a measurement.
{"formula": "Na3PdIn2O6", "space_group": "C2/m", "property": "effective masses", "method": {"name": "r²SCAN without spin–orbit coupling or phonons, as the bare bands' conductivity masses, averaged over each edge's carriers at 300 K", "program": "The DFT code and BoltzTraP2 26.3.1"}, "notes": ["A carrier's mass is the harmonic mean over directions.", "The distance to the next band is the least at one k-point, among the states within 0.1 eV of the edge.", "The masses are averaged over magnetic domains.", "Spin–orbit coupling on its heavy atoms can change the masses markedly.", "The moments are held in their order, which a real crystal may have lost at 300 K. Another order, even of nearly the same energy, can halve or double a heavy mass.", "The remaining notes are on the crystal's structure and ground state.", "r²SCAN can choose the wrong magnetic order, or give one to a crystal that really has none."], "caution": "Some of these results are doubtful; see the notes after them.", "values": {"electron_mass_mₑ": 4.6, "electron_masses_by_direction_mₑ": {"at 3° from a": 3.1, "at 3° from the normal to the ab plane": 5.6, "along b": 6.7}, "electron_density_of_states_mass_mₑ": 5.2, "effective_density_of_conduction_states_at_300_K_per_cm3": 3e+20, "distance_to_the_next_conduction_band_of_its_spin_eV": 0.34, "hole_mass_mₑ": 8.3, "hole_masses_by_direction_mₑ": {"along b": 4.9, "at 14° from [101]": 9.7, "at 15° from [10−1]": 18}, "hole_density_of_states_mass_mₑ": 6.4, "effective_density_of_valence_states_at_300_K_per_cm3": 4.1e+20, "distance_to_the_next_valence_band_of_its_spin_eV": 1.12}, "structure": {"cell": {"a": 5.514, "b": 9.731, "c": 5.664, "beta": 108.07}, "sites": [["Na", "2a", 0, 0, 0], ["Na", "4g", 0, 0.3376, 0], ["Pd", "2d", 0, 0.5, 0.5], ["In", "4h", 0, 0.1693, 0.5], ["O", "4i", 0.2512, 0, 0.7021], ["O", "8j", 0.2409, 0.3331, 0.7198]], "relaxed_in": "r²SCAN", "starting_structure": "a calculated one from the Alexandria database"}, "ground_state": {"method": "r²SCAN", "program": "dft", "energy_above_hull_meV_per_atom": 50, "magnetic_order": "antiferromagnetic"}, "notes_on_the_results": {"notes": ["The gap of these bands, 0.73 eV, is well under HSE06's, 2.04, so their edges may be other states than the real ones, or have other shapes.", "The magnetic cell is twice as large as the crystal's primitive cell. That folds the bands, so the next band can be the same one, brought from another wavevector.", "The remaining notes are on the crystal's structure and ground state.", "Without a U, the gap in r²SCAN of a compound with moments on an open d shell can be several times too narrow."], "on_the_method": {"known_error": "We have no test on magnets or on bands as narrow as its electrons' and holes', whose masses depend strongly on the functional, and whose real carriers often hop as small polarons."}}, "run_times": {"this_property": ["r²SCAN single point with band energies, 5 runs (24 atoms, 144 k-points, spin-polarised): from 25 s (bands at 1 k-point) to 2.1 min (bands at 320 k-points) on 16 vCPUs (Intel Xeon), summing to 6.0 min.", "BoltzTraP2, band interpolation and Boltzmann transport (24 atoms, 6 bands, 357 irreducible k-points): 4 s on 4 vCPUs (AMD EPYC).", "Together these used 96 vCPU-minutes."]}}